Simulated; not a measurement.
{"formula": "Sr2Mn(PO4)(P2O7)", "space_group": "P2_1/c", "property": "band gap", "method": {"name": "HSE06, without phonons or spin–orbit coupling", "program": "dft", "known_error": "In our tests on 44 magnetic insulators of 3d metals, HSE06 missed the measured gap, mostly an edge of absorption, by 0.7 eV on average, and was usually too wide."}, "notes": ["The least direct gap is taken within one spin.", "Excitations within a partly filled d shell can absorb light far below this gap.", "Coordinates of k are in the reciprocal axes of the conventional cell.", "The remaining notes are on the crystal's structure and ground state.", "r²SCAN+U can choose the wrong magnetic order, or give one to a crystal that really has none."], "caution": "The crystal's structure or ground state is in some doubt; see the notes after the results.", "values": {"band_gap_eV": 2.98, "gap_type": "indirect", "valence_top_at": "zone-boundary point k = (0.5, 0, 0)", "conduction_bottom_at": "Γ", "least_direct_gap_eV": 3.02, "least_direct_gap_at": "zone-boundary point k = (0.5, 0, 0)", "sizes_of_the_largest_moments_within_atomic_spheres_μB": {"Mn": 3.36}}, "structure": {"cell": {"a": 6.668, "b": 6.849, "c": 19.124, "beta": 99.29}, "sites": [["Sr", "4e", 0.1615, 0.0402, 0.2685], ["Sr", "4e", 0.185, 0.1423, 0.5724], ["Mn", "4e", 0.4592, 0.6315, 0.6235], ["P", "4e", 0.0569, 0.1374, 0.908], ["P", "4e", 0.3212, 0.6898, 0.4566], ["P", "4e", 0.3236, 0.5406, 0.2288], ["O", "4e", 0.0056, 0.1867, 0.449], ["O", "4e", 0.1297, 0.5209, 0.6246], ["O", "4e", 0.1876, 0.5012, 0.4687], ["O", "4e", 0.191, 0.6928, 0.255], ["O", "4e", 0.191, 0.6616, 0.9142], ["O", "4e", 0.1942, 0.1366, 0.7025], ["O", "4e", 0.2033, 0.1799, 0.8566], ["O", "4e", 0.4113, 0.7401, 0.0317], ["O", "4e", 0.4233, 0.6119, 0.1638], ["O", "4e", 0.4896, 0.5158, 0.7156], ["O", "4e", 0.4982, 0.6198, 0.4194]], "relaxed_in": "r²SCAN+U (U = 1.7 eV on Mn)", "starting_structure": "a measured one from the Crystallography Open Database"}, "ground_state": {"method": "r²SCAN+U", "program": "dft", "energy_above_hull_meV_per_atom": 0, "band_gap_eV": 1.46, "magnetic_order": "ferromagnetic", "kind_of_order_is_decided_in_this_method": false}, "notes_on_the_results": {"notes": ["Both edges belong to the majority spin.", "The remaining notes are on the crystal's structure and ground state.", "The magnetic order is undecided, since the lowest states are too close to rank with confidence.", "The gap depends on the order: in r²SCAN+U and on the same k-points, another state, with opposed spins and no net moment, has a gap that is 0.26 eV wider."]}, "run_times": {"this_property": ["HSE06 single point with band energies (68 atoms, 9 k-points, bands at 7 k-points, spin-polarised): 2.2 min on 32 vCPUs (AMD EPYC)."]}}